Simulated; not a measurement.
{"formula": "CoSb2O6", "space_group": "P4_2/mnm", "property": "relaxed structure and ground state", "method": {"name": "r²SCAN+D3", "program": "dft", "in_general": "The crystal is relaxed with density functional theory in a plane-wave PAW code, using r²SCAN+D3, with spin. That is r²SCAN, a meta-GGA functional, with the D3(BJ) correction for dispersion forces. DFT starts from a learned potential's guess (PET-MAD or PET-OMat) where that lies near the starting structure, and from the starting structure too where the guess goes far. A few collinear magnetic orders are tried wherever a moment survives, and the relaxation keeps the starting symmetry unless such an order lowers it. All this is at 0 K, for perfectly ordered crystals, without zero-point energy, spin–orbit coupling or a Hubbard U. D3 adds an attraction between pairs of atoms, whose strength goes by their elements and their numbers of neighbours. It is used with Becke–Johnson damping and without its three-body term. D4 has one, but its pair terms differ too, since they depend on charges and have other fitted numbers. In the binding between layers, chains or molecules, that difference outweighed the triples in about half of 38 crystals that we compared. For some elements the pairs' strength can change abruptly with the number of neighbours, which put steps of up to 75 meV per atom in the energies of their measured crystals as we scaled the cells. Such steps turned up with Cr, Mn, Fe, Co, Ni, Ge, Mo, Tc, Ru, Pd, In, Sn, W, Re, Tl and Pb, though seldom with some of them."}, "notes": ["The dispersion term of r²SCAN+D3 can change abruptly with an atom's number of neighbours. As we scaled measured crystals' cells, this put steps of up to 15 meV per atom in the energies of some with Co. We didn't check this crystal or its elements' references for such a step. One could make its cell and energy wrong."], "values": {"volume_Å3_per_atom": 11.17, "density_g_per_cm3": 6.58, "formation_energy_eV_per_atom": -1.555, "band_gap_eV": 0.15, "least_direct_gap_eV": 0.15, "magnetic_order": "antiferromagnetic", "net_spin_moment_μB_per_formula_unit": 0.0, "largest_atomic_spin_moment_μB": 2.56}, "structure": {"cell": {"a": 4.648, "c": 9.311}, "sites": [["Co", "2a", 0, 0, 0], ["Sb", "4e", 0, 0, 0.3324], ["O", "4f", 0.3087, 0.3087, 0], ["O", "8j", 0.302, 0.302, 0.3277]], "relaxed_in": "r²SCAN+D3", "starting_structure": "a measured one from the Crystallography Open Database", "before_relaxation": {"space_group": "P4_2/mnm", "cell": {"a": 4.65, "c": 9.276}, "sites": [["Co", "2a", 0, 0, 0], ["Sb", "4e", 0, 0, 0.3358], ["O", "4f", 0.3082, 0.3082, 0], ["O", "8j", 0.3026, 0.3026, 0.3264]]}}, "measured": ["Measured at an unlisted temperature: a = 4.650 Å and c = 9.276 Å (Reimers et al., Journal of Solid State Chemistry 83, 20, 1989; COD 1530639). The relaxed volume is 0.3% larger. In the measured cell, the relaxed fractional coordinates put every atom within 0.04 Å of its measured place."], "notes_on_the_results": {"notes": ["Relaxed CoSb₂O₆: space group P4_2/mnm, 18 atoms in the primitive cell, 11.17 Å³ per atom, 6.58 g/cm³", "Neighbours: Co has 6 O (2 at 2.03 and 4 at 2.07 Å) [CoO₆ octahedron, angles 78 to 102°]. Sb has 6 O (2 at 1.98, 2 at 1.99 and 2 at 2.00 Å) [SbO₆ octahedron, angles 78 to 100°]. O1 has 2 Sb at 2.00 Å and 1 Co at 2.03 Å. O2 has 2 Sb at 1.98 and 1.99 Å and 1 Co at 2.07 Å. The shortest Co–Sb distance is 3.09 Å and Sb–Sb 3.12 Å.", "Formation energy: −1.555 eV per atom, from ferromagnetic fcc Co (space group Fm-3m; r²SCAN+D3 puts this form 24 meV per atom lower than hcp Co), rhombohedral Sb (space group R-3m) and O₂ molecules.", "Magnetism: antiferromagnetic, with no net moment. Spins are opposed in half of the Co–Co pairs at 4.65 Å and in half at 5.70 Å. The spins form (100) layers 2.3 Å apart, two up and two down. The moments within atomic spheres, whose radii are about 0.4 of each atom's shortest bond and so grow with it, are Co ±2.56, O1 ±0.04, O2 ±0.04 μB.", "This is the lowest state found from six collinear starts. On the structure relaxed from parallel spins, rougher runs with fewer k-points give the states these energies in meV per Co, by the share of Co–Co pairs that are opposed: this order (half at 4.65 Å and half at 5.70 Å), −6.5; parallel, 0; none at 4.65 Å and half at 5.70 Å, +1.6; all at 4.65 Å and half at 5.70 Å, +1.7. With the full k-points, and relaxed only where that promised a gain, this state lies 6.5 meV per Co below parallel spins. Relaxing this order promised next to no gain, so its structure is the one to which the parallel start relaxed. The list leaves out further states, from +3.4 up.", "Band gap (r²SCAN+D3): 0.15 eV, direct. That is in the zone of the magnetic cell, which is twice as large as the crystal's primitive cell and folds its bands."]}, "run_times": {"this_calculation": ["r²SCAN+D3 single point, 5 runs (18 atoms): from 11 s (100 k-points, spin-polarised, light settings) to 28 s (75 k-points, spin-polarised) on 4 vCPUs, summing to 84 s.", "r²SCAN+D3 single point, 6 runs (spin-polarised): from 10 s (36 atoms, 64 k-points, light settings) to 2.4 min (36 atoms, 216 k-points) on 16 vCPUs, summing to 4.5 min.", "r²SCAN+D3 relaxation (18 atoms, 192 k-points, spin-polarised, 6 steps): 42 s on 16 vCPUs (Intel Xeon).", "r²SCAN+D3 single point with band energies, 2 runs (36 atoms, 216 k-points, spin-polarised): 76 s (bands at 61 k-points) and 80 s (bands at 4 k-points) on 16 vCPUs.", "s-dftd3, D3 dispersion energies at several volumes (18 atoms): 2 s on 4 vCPUs (AMD EPYC).", "Together these used 2.2 vCPU-hours."]}}